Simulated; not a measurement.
{"formula": "Sc4RhGa12", "space_group": "Im-3m", "property": "relaxed structure and formation energy", "method": {"name": "r²SCAN", "program": "dft", "known_error": "On alloys and other crystals with few anions or none in our tests, it missed measured formation enthalpies by 0.05 eV per atom and volumes by 1.5% on average. Its competing phases and elements may have used any of our builds. Put on one zero, their energies agreed within 0.13 meV per atom in nine of ten, but about one magnetic run in fifty ended in another state."}, "notes": ["A learned potential took the relaxation's first steps, and DFT finished it. No distortion of lower symmetry was looked for, except any that an order of spins or orbitals brings, so the crystal may be unstable against one.", "The hull is built from a list of measured and predicted phases of these elements, in the same method. Most of those were relaxed by a learned potential and then loosely by DFT, which in a few left the potential's cell as it was.", "In our tests the cohesive energies of 22 transition metals missed by 0.4 eV per atom on average, and a compound carries its elements' errors in proportion.", "The states at the Fermi level are averaged over about 0.1 eV.", "A label such as Ga1 counts that element's sites, in the structure's order.", "The formation energy is relative to hcp Sc (ferromagnetic in r²SCAN, unlike the real metal; the moments lower that metal by about 40 meV per Sc atom), fcc Rh and α-Ga.", "Our list of phases has no other structure of this formula, so none was compared."], "values": {"formation_energy_eV_per_atom": -0.578, "energy_above_hull_meV_per_atom": 7, "cohesive_energy_eV_per_atom": 3.85, "band_gap_eV": 0.0, "states_at_fermi_level_per_eV_per_atom": 0.27, "unenhanced_sommerfeld_coefficient_mJ_per_K2_per_mol_of_atoms": 0.63, "density_g_per_cm3": 6.47, "volume_Å3_per_atom": 16.89, "magnetic_order": "none", "dimensions_of_bonding": 3, "is_polar": false, "nearest_neighbours_Å": {"Rh–Ga": 2.43, "Ga–Ga": 2.7, "Sc–Ga": 2.94}, "neighbours": {"Sc": "12 Ga (6 at 2.94 and 6 at 2.96 Å) [cuboctahedron]", "Rh": "6 Ga at 2.43 Å [octahedron]", "Ga1": "8 Ga (4 at 2.70 and 4 at 2.94 Å) and 4 Sc at 2.94 Å [cuboctahedron]", "Ga2": "1 Rh at 2.43 Å, 4 Ga at 2.70 Å and 4 Sc at 2.96 Å"}, "shortest_distances_of_other_pairs_Å": {"Sc–Rh": 3.6}, "lowest_mixture_of_other_formulas": [{"formula": "ScGa3", "space_group": "Pm-3m", "share_of_atoms": 0.549, "formation_energy_eV_per_atom": -0.513, "structure_is_from": "the Materials Project"}, {"formula": "ScRhGa5", "space_group": "P4/mmm", "share_of_atoms": 0.275, "formation_energy_eV_per_atom": -0.584, "structure_is_by_analogy": true}, {"formula": "Sc3RhGa5", "space_group": "P-62m", "share_of_atoms": 0.176, "formation_energy_eV_per_atom": -0.812, "structure_is_by_analogy": true}], "energy_above_that_mixture_meV_per_atom": 7}, "structure": {"cell": {"a": 8.313}, "sites": [["Sc", "8c", 0.25, 0.25, 0.25], ["Rh", "2a", 0, 0, 0], ["Ga", "12d", 0.25, 0, 0.5], ["Ga", "12e", 0.2924, 0, 0]], "relaxed_in": "r²SCAN", "before_relaxation": {"source": "a calculated one from the Alexandria database", "space_group": "Im-3m", "cell": {"a": 8.389}, "sites": [["Sc", "8c", 0.25, 0.25, 0.25], ["Rh", "2a", 0, 0, 0], ["Ga", "12d", 0.25, 0, 0.5], ["Ga", "12e", 0.2921, 0, 0]]}}, "notes_on_the_results": {"notes": ["The relaxed crystal is itself among the listed phases, one from Alexandria.", "No moments survive from a start with parallel spins."]}, "run_times": {"relaxation_and_ground_state": ["The learned potential PET-MAD, first guess at the structure, which DFT may not use (17 atoms): 9 s on 4 vCPUs (AMD EPYC).", "r²SCAN single point, 4 runs (17 atoms): from 9 s (5×5×5 k-mesh, light settings) to 16 s (32 k-points, spin-polarised) on 4 vCPUs (AMD EPYC), summing to 52 s.", "r²SCAN relaxation (17 atoms, 5×5×5 k-mesh, 4 steps): 5 s on 16 vCPUs (AMD EPYC).", "r²SCAN single point with band energies (17 atoms, 6×6×6 k-mesh, bands at 47 k-points): 9 s on 16 vCPUs (AMD EPYC).", "Together these used 7.8 vCPU-minutes."]}}